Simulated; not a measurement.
{"formula": "VHCl4", "space_group": "C2/c", "property": "refractive index and optical absorption", "method": {"name": "r²SCAN+U+rVV10 by independent particles, moved to HSE06's gap, without excitons, local fields, phonons or spin–orbit coupling", "program": "dft", "known_error": "We have no test on magnets, and in our tests on 54 other crystals with direct gaps over 1.2 eV, it missed the refractive index measured below the gap by 3% on average."}, "notes": ["In a magnet one shift for all transitions is crude, and those within an ion's own shell, which colour many such crystals, are missing. Local fields would lower the index and the absorption most for light polarised perpendicular to its layers. In our tests on four layered semiconductors, that index less the one within the layers was 0.2 to 0.6 too high, so a large birefringence may be half the real one, and a small one many times too small or of the wrong sign.", "The onsets share the error of HSE06's gap. In our tests on 44 magnetic insulators of 3d metals, HSE06 missed the measured gap, mostly an edge of absorption, by 0.7 eV on average, and was usually too wide.", "Coordinates of k are in the reciprocal axes of the conventional cell.", "The remaining notes are on the crystal's structure and ground state.", "In our tests on five chlorides and bromides, the gap in r²SCAN with a U was up to 1.5 eV too narrow.", "r²SCAN+U+rVV10 can choose the wrong magnetic order, or give one to a crystal that really has none."], "caution": "The crystal's structure or ground state is in some doubt; see the notes after the results.", "values": {"refractive_index_at_long_wavelengths": 1.82, "electronic_permittivity": 3.31, "refractive_index_at_589_nm": 1.88, "refractive_index_at_589_nm_by_polarisation": {"along b": 1.85, "at 18° from c": 1.85, "at 15° from a": 1.95}, "birefringence_at_long_wavelengths": 0.085, "birefringence_at_589_nm": 0.103, "abbe_number": 12, "onset_of_direct_absorption_at_1_per_μm_eV": 2.79, "onset_above_band_gap_eV": 0.0, "onset_of_direct_absorption_at_10_per_μm_eV": 4.06, "direct_absorption_at_589_nm_per_μm": 0, "efficiency_of_an_ideal_solar_cell_0.5_μm_thick_by_direct_absorption_percent": 5.7}, "structure": {"cell": {"a": 5.559, "b": 16.75, "c": 6.158, "beta": 92.88}, "sites": [["V", "4e", 0, 0.0506, 0.25], ["H", "4e", 0, 0.6478, 0.25], ["Cl", "8f", 0.2359, 0.0483, 0.5904], ["Cl", "8f", 0.2455, 0.3475, 0.8833]], "relaxed_in": "r²SCAN+U+rVV10 (U = 1 eV on V)", "starting_structure": "a calculated one from the Alexandria database"}, "ground_state": {"method": "r²SCAN+U+rVV10", "program": "dft", "energy_above_hull_meV_per_atom": 52, "magnetic_order": "ferromagnetic", "kind_of_order_is_decided_in_this_method": false}, "notes_on_the_results": {"notes": ["Every transition is moved up by 1.34 eV, which makes the least direct gap 2.79 eV, as in HSE06. That is also its band gap.", "The transition across r²SCAN+U+rVV10's least direct gap, at a point near k = (0.35, 0.96, 0.44), is weak: its Kane energy 2|p|²/m is 0.10 eV, as a mean over polarisations. No transition at that point up to 3.0 eV higher has a mean Kane energy of 1 eV.", "Some polarisation reaches 1 per μm at 2.79 eV, and at 3.06 eV all of them do, a spread of 0.26 eV. The first polarisation lies at 34° from a and the last at 35° from a, 69° apart.", "Up to 10 eV, the mean ε₂, smoothed by 0.1 eV, has 5 peaks, of which the lowest in energy and the most prominent are 0.65 at 2.9 eV, 1.5 at 4.2 eV, 2.3 at 5.4 eV and 3.3 at 7.0 eV.", "Sunlight (AM1.5G) offers 3.2 mA/cm² above the band gap of 2.79 eV, of which a film 500 nm thick on a mirror, with no reflection at its front, absorbs 2.5. With only the radiative loss of a perfect absorber with that gap, a film's efficiency would be 5.7%.", "The remaining notes are on the crystal's structure and ground state.", "The magnetic order is undecided, since the lowest states are too close to rank with confidence.", "The gap depends on the order: in r²SCAN+U+rVV10 and on the same k-points, another state, with opposed spins and no net moment, has a gap that is 0.13 eV wider."]}, "run_times": {"this_property": ["HSE06 single point with band energies (12 atoms, 36 k-points, bands at 6 k-points, spin-polarised): 45 s on 16 vCPUs (Intel Xeon).", "r²SCAN+U+rVV10 single point with independent-particle optics (12 atoms, 144 k-points, 107 bands, k·p interpolation between the k-points, spin-polarised): 62 s on 16 vCPUs (Intel Xeon).", "r²SCAN+U+rVV10 single point with independent-particle optics (12 atoms, 144 k-points, 1 k-point for the optics, 29 empty bands, spin-polarised): 37 s on 16 vCPUs (Intel Xeon).", "Together these used 38 vCPU-minutes."]}}